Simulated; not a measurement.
{"formula": "C5H8N2O3", "space_group": "P2_1", "property": "electric field gradients and quadrupole couplings", "method": {"name": "r²SCAN+rVV10", "program": "dft", "known_error": "In our tests on 74 crystals, 83 quadrupole couplings of various elements lay typically 10% from the measured ones, and within 25% four times in five, though small ones can be far off."}, "notes": ["The gradients are for atoms at rest. Vzz is the tensor's principal value of largest size. A coupling is the size of eQVzz/h, for the isotope's tabulated quadrupole moment Q (Stone, IAEA, INDC(NDS)-0833, 2021). A site's number counts its element's sites in the structure's order.", "Our tests had no ²H, and no ¹⁴N in a molecule. Where water or a CH₃, NH₃ or NH₄ group turns, a measured coupling is an average, and can be far smaller.", "The remaining notes are on the crystal's structure and ground state.", "In a crystal of molecules, the gap in r²SCAN+rVV10 was typically 35 to 45% narrower than by G₀W₀ in our tests."], "caution": "Some of these results are doubtful; see the notes after them.", "structure": {"cell": {"a": 4.855, "b": 6.424, "c": 9.375, "beta": 89.52}, "sites": [["C", "2a", -0.0126, 0, 0.2569], ["C", "2a", 0.1074, 0.8773, 0.752], ["C", "2a", 0.1346, 0.92, 0.123], ["C", "2a", 0.1529, 0.4152, 0.3282], ["C", "2a", 0.1999, 0.0394, 0.3712], ["H", "2a", -0.0196, 0.8863, 0.0417], ["H", "2a", 0.146, 0.3742, 0.7048], ["H", "2a", 0.1192, 0.5453, 0.4009], ["H", "2a", 0.2413, 0.7751, 0.1497], ["H", "2a", 0.3098, 0.4682, 0.2515], ["H", "2a", 0.3581, 0.6537, 0.8311], ["H", "2a", 0.3255, 0.0638, 0.9688], ["H", "2a", 0.4081, 0.2655, 0.476], ["O", "2a", 0.2425, 0.0291, 0.7957], ["O", "2a", 0.3161, 0.8884, 0.4264], ["O", "2a", 0.3237, 0.0736, 0.0736], ["N", "2a", 0.1816, 0.6807, 0.7745], ["N", "2a", 0.2525, 0.236, 0.4059]], "relaxed_in": "r²SCAN+rVV10", "starting_structure": "a measured one from the Crystallography Open Database"}, "values": {"sites": {"C1": {"Vzz_1e21_V_per_m2": 2.92, "asymmetry": 0.38}, "C2": {"Vzz_1e21_V_per_m2": 3.71, "asymmetry": 0.42}, "C3": {"Vzz_1e21_V_per_m2": 3.53, "asymmetry": 0.39}, "C4": {"Vzz_1e21_V_per_m2": 3.02, "asymmetry": 0.33}, "C5": {"Vzz_1e21_V_per_m2": 3.45, "asymmetry": 0.36}, "H1": {"Vzz_1e21_V_per_m2": 2.63, "asymmetry": 0.07, "isotope": "2H", "quadrupole_coupling_size_MHz": 0.182, "highest_NQR_line_MHz": 0.139}, "H2": {"Vzz_1e21_V_per_m2": 2.57, "asymmetry": 0.06, "isotope": "2H", "quadrupole_coupling_size_MHz": 0.178, "highest_NQR_line_MHz": 0.136}, "H3": {"Vzz_1e21_V_per_m2": 2.66, "asymmetry": 0.1, "isotope": "2H", "quadrupole_coupling_size_MHz": 0.184, "highest_NQR_line_MHz": 0.142}, "H4": {"Vzz_1e21_V_per_m2": 2.66, "asymmetry": 0.06, "isotope": "2H", "quadrupole_coupling_size_MHz": 0.184, "highest_NQR_line_MHz": 0.141}, "H5": {"Vzz_1e21_V_per_m2": 2.54, "asymmetry": 0.08, "isotope": "2H", "quadrupole_coupling_size_MHz": 0.176, "highest_NQR_line_MHz": 0.136}, "H6": {"Vzz_1e21_V_per_m2": 2.88, "asymmetry": 0.18, "isotope": "2H", "quadrupole_coupling_size_MHz": 0.199, "highest_NQR_line_MHz": 0.158}, "H7": {"Vzz_1e21_V_per_m2": 3.18, "asymmetry": 0.18, "isotope": "2H", "quadrupole_coupling_size_MHz": 0.22, "highest_NQR_line_MHz": 0.175}, "H8": {"Vzz_1e21_V_per_m2": 3.0, "asymmetry": 0.16, "isotope": "2H", "quadrupole_coupling_size_MHz": 0.208, "highest_NQR_line_MHz": 0.164}, "O1": {"Vzz_1e21_V_per_m2": -13.6, "asymmetry": 0.59, "isotope": "17O", "quadrupole_coupling_size_MHz": 8.43, "highest_NQR_line_MHz": 2.39}, "O2": {"Vzz_1e21_V_per_m2": -14.0, "asymmetry": 0.5, "isotope": "17O", "quadrupole_coupling_size_MHz": 8.68, "highest_NQR_line_MHz": 2.49}, "O3": {"Vzz_1e21_V_per_m2": -16.1, "asymmetry": 0.93, "isotope": "17O", "quadrupole_coupling_size_MHz": 9.99, "highest_NQR_line_MHz": 2.67}, "N1": {"Vzz_1e21_V_per_m2": -7.15, "asymmetry": 0.34, "Vzz_axis": "at 87° to the line to its nearest atom, an H", "isotope": "14N", "quadrupole_coupling_size_MHz": 3.54, "highest_NQR_line_MHz": 2.95}, "N2": {"Vzz_1e21_V_per_m2": -7.03, "asymmetry": 0.41, "Vzz_axis": "at 84° to the line to its nearest atom, an H", "isotope": "14N", "quadrupole_coupling_size_MHz": 3.48, "highest_NQR_line_MHz": 2.96}}}, "ground_state": {"method": "r²SCAN+rVV10", "program": "dft", "energy_above_hull_meV_per_atom": 165, "magnetic_order": "none"}, "notes_on_the_results": {"notes": ["By Löwdin's projections, N1's p orbital along the axis of Vzz holds 1.59 electrons, and the two across it 1.24 each on average; N2's p orbital along the axis of Vzz holds 1.58 electrons, and the two across it 1.24 each on average. These counts move charge from anions to cations, so they compare only between sites with like neighbours, and to about 0.03 electron. In our tests such counts followed large changes of a gradient, but not always those of about 10%.", "Where the asymmetry is near 1, Vzz's sign and axis say little.", "The remaining notes are on the crystal's structure and ground state.", "Its volume ends 6% smaller than in the measured structure from which it began. The calculation leaves out thermal and zero-point expansion.", "Another structure of this formula, a measured one (COD 2008677) in space group P2_1/c, made of separate C₅H₆O₂N₂ and H₂O groups, lies 29 meV per atom below the crystal."]}, "run_times": {"this_property": ["r²SCAN+rVV10 single point with electric field gradients (36 atoms, 120 k-points): 13 s on 16 vCPUs (AMD EPYC).", "r²SCAN+rVV10 single point (36 atoms, 120 k-points): 19 s on 16 vCPUs (AMD EPYC).", "Together these used 8.5 vCPU-minutes."]}}